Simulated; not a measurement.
{"film": "amorphous In–Ga–Zn oxide (In:Ga:Zn = 2:1:2)", "defect": "one added H", "method": "Plane-wave PAW DFT in VASP 6.6.1, with the potentials In_d, Ga_d_GW, Zn, O and H, at 450 eV, in a periodic amorphous cell of about 72 metal atoms, made self-consistent at the one k-point (¼, ¼, ¼). Each run begins with a rough one in PBEsol, which in a charged cell gives a BRMIX warning, as it starts from neutral atoms. Every run is a single point at a structure that r²SCAN relaxed in our DFT code, in a cell that a learned potential had quenched. A defect's structure is a minimum from a search about one site. It needn't be the lowest there, nor its charge the stable one. The cell has one defect for about 100 O, and a uniform background cancels any charge. Its O are matched to the perfect film's by the least movement, which also names any vacant site, and a distance from the defect is from the nearest of that site and its H. r²SCAN and LAK are meta-GGAs, and HSE06 is a screened hybrid. A shift is a core electron's binding energy, as XPS sees it, less its element's mean in the perfect cell. An initial-state shift has no hole, and is that of the depth of r²SCAN's 1s level, for the metals too. A shift with the hole comes from the cost in total energy of taking an electron from one atom's O 1s, In 3d, Ga 2p or Zn 2p shell and out of the cell, while the valence electrons relax, without spin, and the atoms and the other core electrons are held. That cost less the 1s level's depth is set against its mean over eight O, or two atoms of that metal, drawn at random from the perfect cell, and the difference is added to the initial-state shift. A defect's cell is aligned with the perfect one on the levels of the half of the atoms that lie furthest from the defect. The atoms described are any hydroxyl's O, the nearest metal to any H on metal and, where electrons are trapped, the nearby metal or pair of metals whose spheres gain most s electrons in r²SCAN. Beside an H, those must also match the metals that hold the electrons in our DFT code. If that leaves no O or no metal, the most changed one is added, which is that within 4 Å whose 1s level the defect moves most, up or down. In, Ga and Zn count as bonded to O within 2.65, 2.35 and 2.5 Å, and to H within 2.45, 2.2 and 2.25, and H to O within 1.3.", "film's_making": "The film is modelled by 7 cubic, periodic and stoichiometric cells of 161 atoms, with no surface and no hydrogen of their own. A learned potential cooled each from a melt, at 10 K/ps from 1,900 to 700 K, at no pressure. 1 more of this film's cells was dropped for beginning to crystallise. r²SCAN relaxed the cells to zero pressure, though a cube keeps a shear stress of about 1 GPa, and aged them: it put a vacancy (neutral, and +2) or a proton at each O, or a hydride beside each metal atom, relaxed, undid that and relaxed again, and kept any form that was over 0.04 eV lower with no O–O or metal–metal bond. A wider search can still find lower ones. A sputtered or ALD film isn't made so, and its structure may differ.", "known_errors": "An initial-state shift can have the wrong sign beside a defect: in our first 450 or so defects, r²SCAN's hole added 0.4 to 1.0 eV at a hydroxyl, and took 0.3 to 1.0 eV from a metal with trapped electrons, 0.2 ± 0.1 from a hydride's metal and 0.1 ± 0.2 from an O beside a vacancy. Beside a charged defect that was alone, with no free carriers, the shifts would be roughly 0.2 eV higher for each positive charge and lower for each negative one, which can be 100% of them, and that isn't added. The few drawn atoms leave the zero of the shifts with a hole unsure by about 0.04 eV, or 8% of a shift of 0.5 eV. In five defects' cells, a cutoff of 600 eV or four k-points moved r²SCAN's shifts by at most 0.01 eV, or 2% of their mean size. Between gases, such shifts were within about 5% of those of PySCF with all electrons, though each metal had only two or three gases. No larger cell was tried, and no second code has repeated a film.", "lab_check": "Against hydroxyls' measured O 1s shifts in eight crystalline hydroxides and oxyhydroxides, r²SCAN's were 14% (0.16 eV) off on average, mostly too small, which passes our bar of 25%. LAK's and HSE06's were 12% off. In amorphous InGaZnO₄, ZnGa₂O₄ and ZnAl₂O₄, seven separations of O 1s from a metal's line, less the same in that metal's own oxide, were 92% (0.23 eV) off in r²SCAN, which misses that bar, though the sources themselves scatter by 0.1 to 0.3 eV. The shifts of metal–metal bonds in GaSe and InSe had the right sign and were 33% too small, but are too few for a test. No shift at a vacancy or a hydride was checked.", "series": "XPS shifts: added H atoms in amorphous In–Ga–Zn oxide (In:Ga:Zn = 2:1:2)", "cell": {"name": "cell 4, site 93", "atoms_with_no_defect": "In28 Ga14 Zn28 O91", "side_Å": 12.72, "film's_density_g/cm³": 6.03}, "charge": "−1", "hydrogen_is": "a hydroxyl", "atoms_within_4_Å_of_the_defect_or_described_below,_by_their_numbers_in_this_cell,_xyz_in_Å": "H 161: 0.00 0.00 0.00; O 70: 0.58 -0.46 -0.65; O 93: -1.01 0.10 1.40; O 141: -1.20 1.00 -2.06; Zn 43: 0.40 -0.40 2.53; In 19: -1.73 -1.84 0.87; In 13: 2.67 -0.24 -0.40; O 77: 2.22 -0.35 1.67; In 22: 0.17 -0.37 -2.81; Zn 46: 0.88 -2.68 -1.01; O 75: -0.15 -3.13 0.61; O 108: -3.08 -0.81 -0.32; Zn 68: -1.81 1.61 2.22; Ga 31: -2.76 0.14 -1.81; Zn 63: 0.03 3.46 0.65; O 104: -0.25 -2.41 -2.57; O 129: 2.23 -0.27 -2.80; In 16: -0.68 3.01 -1.95; O 71: 2.75 -2.33 -0.86; Zn 48: 1.81 3.16 -0.96; O 127: 3.23 1.81 -1.05", "about_this_form": ["Its H is bonded as at charge +1, and metals nearby trap the two further electrons. Except in Ga-rich films with no In, such forms nearly always lie over their site's form at +1 in HSE06, even with the Fermi level at the conduction edge.", "The film doesn't go back once this defect is undone, so its changes include a lasting rearrangement."], "atoms": [{"line": "O 1s of atom 70", "is": "a hydroxyl's O", "neighbours_(and_how_many_O_each_metal_has)": "In at 2.12 Å (6 O), In at 2.20 Å (5 O), Zn at 2.27 Å (5 O); H at 0.987 Å", "from_the_defect_Å": 0.99, "in_the_perfect_film": "Zn at 1.86 Å (4 O), Zn at 1.90 Å (4 O), In at 2.13 Å (6 O)", "moved_from_there_Å": 3.09, "initial-state_shift_in_r²SCAN_eV": -0.13, "of_which_the_change_from_the_perfect_film_eV": 0.46, "shift_with_the_hole_eV": {"r²SCAN": 0.54, "LAK": 0.65, "HSE06": 0.53}}, {"line": "Zn 2p of atom 63", "is": "a metal with a share of the trapped electrons", "neighbours": "O at 1.97, 1.99 and 2.43 Å; nearest metal Zn at 2.42 Å", "from_the_defect_Å": 3.52, "in_the_perfect_film": "O at 1.86, 2.02, 2.05 and 2.11 Å; nearest metal Ga at 2.76 Å", "moved_from_there_Å": 1.25, "s_electrons_gained_in_r²SCAN": 0.12, "initial-state_shift_in_r²SCAN_eV": 0.93, "of_which_the_change_from_the_perfect_film_eV": 0.66, "shift_with_the_hole_eV": {"r²SCAN": 0.27, "LAK": 0.23, "HSE06": 0.23}}, {"line": "Zn 2p of atom 48", "is": "a metal with a share of the trapped electrons", "neighbours": "O at 1.96, 1.99 and 2.30 Å; nearest metal Zn at 2.42 Å", "from_the_defect_Å": 3.77, "in_the_perfect_film": "O at 1.90, 1.91, 1.98 and 2.08 Å; nearest metal Zn at 2.70 Å", "moved_from_there_Å": 0.53, "s_electrons_gained_in_r²SCAN": 0.07, "initial-state_shift_in_r²SCAN_eV": 0.89, "of_which_the_change_from_the_perfect_film_eV": 0.86, "shift_with_the_hole_eV": {"r²SCAN": 0.27, "LAK": 0.24, "HSE06": 0.22}}], "other_atoms_within_4_Å": {"columns": "the atom (and its neighbours), its distance from the defect in Å, its initial-state shift in r²SCAN, and the change in that from the perfect film, in eV", "rows": ["O 93 (InZn2) 1.73 -0.30 0.47", "O 141 (In2Ga) 2.59 -0.24 -0.28", "Zn 43 (4 O) 2.59 -0.54 0.02", "In 19 (5 O) 2.68 0.12 0.23", "In 13 (6 O, was 5 O) 2.71 -0.34 -0.55", "O 77 (In3Zn) 2.80 -0.43 -0.28", "In 22 (5 O, was 4 O) 2.84 -0.35 -0.50", "Zn 46 (5 O, was 4 O) 3.00 -0.49 -0.23", "O 75 (In2Zn) 3.19 -0.33 0.05", "O 108 (In2Ga) 3.20 0.05 0.21", "Zn 68 (4 O) 3.28 0.08 0.29", "Ga 31 (4 O) 3.31 -0.07 0.02", "O 104 (In2Zn) 3.53 -0.63 -0.30", "O 129 (In2Zn2) 3.59 -0.41 -0.69", "In 16 (5 O, was 6 O) 3.65 0.01 0.14", "O 71 (In2Zn2, was InZn2) 3.71 -0.70 -0.13", "O 127 (InGaZn2) 3.85 0.41 0.03"]}, "initial-state_shifts_in_r²SCAN_of_the_cell's_90_O_other_than_a_hydroxyl's": {"mean_change_from_the_perfect_film_of_the_9_within_4_Å_eV": -0.1, "greatest_eV": {"here": 0.83, "at_the_same_sites_in_the_perfect_film": 0.84}, "number_over_+0.8_eV": {"here": 1, "at_the_same_sites_in_the_perfect_film": 3}}, "rough_addition_to_the_shifts_beside_the_defect_if_it_were_alone,_with_no_background_or_free_carriers,_as_a_point_charge_in_the_film's_calculated_static_permittivity_eV": -0.2, "mean_seconds_for_one_hole_on_16_vCPUs,_with_the_last_two_starting_from_r²SCAN's_orbitals": {"the start in PBEsol": 187, "r²SCAN": 320, "LAK": 405, "HSE06": 2148}, "run_times": ["r²SCAN ground state, with core levels and field gradients, in VASP, 2 runs (161 to 162 atoms): 536 to 863 s each on 16 vCPUs (Intel Xeon).", "single points with a core hole in r²SCAN, then LAK, then HSE06, in VASP, 3 runs (162 atoms): 2,541 to 3,540 s each on 16 vCPUs (AMD EPYC, Intel Xeon).", "LAK ground state, with core levels and field gradients, in VASP (162 atoms): 1,214 s on 16 vCPUs (AMD EPYC).", "HSE06 ground state, with core levels and field gradients, in VASP (162 atoms): 4,346 s on 16 vCPUs (AMD EPYC)."]}